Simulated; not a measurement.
{"formula": "Cs2MoBr2Cl4", "space_group": "I4/mmm", "property": "orbital make-up of the electronic states", "method": {"name": "r²SCAN+U+rVV10 (U = 2.7 eV on Mo), with Löwdin's projections of the states", "program": "our DFT code", "known_error": "In our tests on eleven compounds of Cr to Ni, VASP's U, which acts on other orbitals than our DFT code's, gave the d states 1 to 9 points more of the valence edge, in one made the lowest empty state another band's, and moved the d states' centre up by up to 0.4 eV and the anion's p down by up to 0.6 in the five where those were compared, while another choice of orbitals often changes a share by 10 to 60% of itself."}, "notes": ["Our DFT code projects the states on free atoms' orbitals, made orthogonal by Löwdin's method, and our own script averages over energy, so counts and shares are approximate.", "A shell's centre is the mean energy of the middle 80% of its filled states, over all its element's atoms, and its marks are the means around their 10% and 90% points. Its count includes its share of the bonds, so a formally empty shell has one too.", "Energies are from the valence-band top, and states are counted down to −17 eV. A shell may have gaps between its marks, so its centre is a mean and needn't be a level. Weight in a distant band can pull a mark far out, and the centre too.", "The U lowers the filled states of the shell that it acts on and raises the empty ones, so these figures depend on its size.", "The shares of the highest filled and the lowest empty state are means over any states that are degenerate with them. Those within 0.3 eV can differ, since a flatter band nearby can outweigh that state.", "The rest of the states lies in shells that aren't named, such as most elements' outer s, or in no orbital, as between the atoms. Most metals' empty p shells aren't projected on, so their neighbours' counts and shares take in part of that weight.", "The empty d shell of Cs isn't projected on, so the other atoms' shares take in part of that weight.", "These states are calculated without spin–orbit coupling, which would split Br 4p and Cs 5p.", "The remaining notes are on the crystal's structure and ground state.", "r²SCAN+U+rVV10 can choose the wrong magnetic order, or give one to a crystal that really has none."], "caution": "The crystal's structure or ground state is in some doubt; see the notes after the results.", "structure": {"cell": {"a": 7.325, "c": 10.456}, "sites": [["Cs", "4d", 0, 0.5, 0.25], ["Mo", "2a", 0, 0, 0], ["Br", "4e", 0, 0, 0.248], ["Cl", "8h", 0.2304, 0.2304, 0]], "relaxed_in": "r²SCAN+U+rVV10 (U = 2.7 eV on Mo)", "starting_structure": "a calculated one, made by putting other elements into a structure from the Materials Project or the Crystallography Open Database and relaxing it with the learned potential PET-OMat"}, "values": {"filled_shells": {"Cs 5p": {"electrons_per_atom": 6.0, "centre_eV": -6.4, "lower_mark_eV": -6.5, "upper_mark_eV": -6.0}, "Mo 4d": {"electrons_per_atom": 4.4, "centre_eV": null, "lower_mark_eV": null, "upper_mark_eV": -0.4}, "Br 4p": {"electrons_per_atom": 5.5, "centre_eV": -1.13, "lower_mark_eV": -2.9, "upper_mark_eV": -0.3}, "Cl 3p": {"electrons_per_atom": 5.5, "centre_eV": -2.17, "lower_mark_eV": -3.8, "upper_mark_eV": -0.8}}, "shares_within_0.3_eV_of_the_valence_band_top_percent": {"Br 4p": 55, "Mo 4d": 26, "Cl 3p": 16, "the rest": 3}, "shares_within_0.3_eV_of_the_conduction_band_bottom_percent": {"Mo 4d": 70, "Cl 3p": 26, "the rest": 3}, "shares_of_the_highest_filled_state_percent": {"Br 4p": 60, "Mo 4d": 25, "Cl 3p": 13, "the rest": 2}, "shares_of_the_lowest_empty_state_percent": {"Mo 4d": 72, "Cl 3p": 23, "the rest": 5}}, "ground_state": {"method": "r²SCAN+U+rVV10", "program": "our DFT code", "energy_above_hull_meV_per_atom": 0, "magnetic_order": "antiferromagnetic"}, "notes_on_the_results": {"notes": ["Part of Mo 4d lies far down, among the s bands, which pull its lower mark down to −7.3 eV, and can pull its centre too, which comes out at −3.16 eV, so neither is given as a value.", "The highest energy at which Cs 5p holds most of the states is −6.29 eV, and the next band begins 2.00 eV above that.", "The remaining notes are on the crystal's structure and ground state.", "The electrons with a U may settle in several states, and this is the lowest that a search found in this cell.", "The gap in r²SCAN+U+rVV10 may be too narrow, but a U on Mo or W can also open a gap in a crystal that is really a metal."]}, "run_times": {"this_property": ["Our DFT code, r²SCAN+U+rVV10 single point with density of states (18 atoms, 48 k-points, 384-point k-mesh for the density of states, spin-polarised): 51 s on 16 vCPUs (Intel Xeon)."]}}